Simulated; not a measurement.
{"material": "amorphous Hf₀.₇Ta₀.₃O₂.₁₅ on 4H-SiC", "family": "amorphous insulators on GaN and silicon carbide", "design": {"channel": "4H-SiC", "host": "Hf", "guest": "Ta", "share": 0.3, "nitrogen": 0}, "what": "one cell of amorphous Hf₀.₇Ta₀.₃O₂.₁₅", "formula": "Hf23Ta10O71", "method": "Quenched from the melt with the learned potential PET-MAD, which also gave the vibrations, and relaxed with its cell in r²SCAN (our DFT code). The gap with vibrations is from one snapshot, so its difference from the gap at rest is noisy. A gap is at Γ. It passes over one filled level for every 20 anions, and up to as many empty ones that are spread over fewer than ten atoms. The optical permittivity is from r²SCAN in VASP.", "check_against_measurements": {"summary": "Barriers for holes were compared with 18 photoemission values from three groups, mostly of simple oxides on GaN. A change of insulator within one group's values was 0.63 eV off, against 1.03 eV for predicting no change, but among the metal oxides alone it was hardly better than predicting no change. Barriers for electrons failed the same check (1.6 eV off, no better than no change), and oxynitrides, the interface's own dipole and the other properties are unchecked.", "properties": {"barrier for holes": {"bar": "missed, with an error in a change of 0.63 eV, where 0.5 was allowed and predicting no change gives 1.03", "least_change_taken_as_resolved": "0.65 eV"}}, "failed": {"barrier for electrons": "an error in a change of 1.63 eV, against a bar of 0.50 and 1.60 for predicting no change"}}, "known_limit": "Against 12 measured cases on GaN and SiC, ten of this method's conduction edges were within about 0.8 eV, as often high as low. MgO's was about 3 eV too low, and that of an oxide of Al and Ti 1.5 eV too high. So a change in the barrier for electrons between insulators was no better than predicting none.", "caveats": ["By our own rule, a cell is partly crystallised if its cations' strongest Bragg peak is over half a perfect crystal's. Glassy ones have 0.15 to 0.4 of it, and some lie between.", "The hybrid's gaps of these glasses can miss those of real films by about 2 eV either way. Silica's is 9.9 eV against a measured 8.9 (Afanas'ev and Stesmans, 2000), and MgO's barriers on GaN are 2.3 eV for holes and 0.1 for electrons, against a measured 1.2 and 2.8 (Supardan and colleagues, 2019)."], "quench_ps": 13.8, "partly_crystallised": false, "density_g_cm3": 8.613, "optical_permittivity_zz": 4.187, "gap_ev": {"r2scan": 4.216, "hse06": 5.328, "dielectric_dependent_pbe0": 5.992, "dielectric_dependent_pbe0_with_vibrations": 5.441}, "cations": {"Hf": {"anions_around": 6.304, "median_bond_angstrom": 2.097}, "Ta": {"anions_around": 6.6, "median_bond_angstrom": 2.014}}, "largest_force_left_ev_angstrom": 0.042, "structure_from_learned_potential": {"lattice_angstrom": [[11.096, 0.0, 0.0], [0.0, 11.096, 0.0], [0.0, 0.0, 11.096]], "sites_fractional": [["O", 0.2018, 0.9598, 0.5778], ["O", 0.3481, 0.131, 0.607], ["Hf", 0.4257, 0.2693, 0.7211], ["O", 0.5406, 0.763, 0.3651], ["Hf", 0.1987, 0.1349, 0.4907], ["O", 0.1764, 0.3081, 0.4495], ["O", 0.2279, 0.8993, 0.3226], ["O", 0.7781, 0.3192, 0.9931], ["O", 0.5794, 0.9359, 0.2017], ["O", 0.7678, 0.5134, 0.5618], ["O", 0.511, 0.6572, 0.7568], ["O", 0.214, 0.3383, 0.1423], ["Hf", 0.8413, 0.4692, 0.385], ["O", 0.9805, 0.3517, 0.0517], ["O", 0.2416, 0.7034, 0.9611], ["Hf", 0.393, 0.0542, 0.9957], ["Hf", 0.219, 0.7708, 0.1176], ["O", 0.6889, 0.35, 0.4383], ["Ta", 0.1027, 0.8439, 0.4698], ["O", 0.0178, 0.1587, 0.1548], ["Hf", 0.808, 0.7431, 0.9354], ["O", 0.5639, 0.2835, 0.856], ["Hf", 0.0218, 0.9456, 0.9249], ["Hf", 0.5535, 0.8309, 0.7927], ["O", 0.4104, 0.9116, 0.8725], ["Ta", 0.2733, 0.3397, 0.3134], ["O", 0.8626, 0.9022, 0.016], ["O", 0.648, 0.6338, 0.9617], ["O", 0.3151, 0.3949, 0.6623], ["O", 0.5848, 0.5399, 0.2791], ["O", 0.4357, 0.2315, 0.0445], ["O", 0.7715, 0.7601, 0.7549], ["O", 0.7805, 0.1186, 0.082], ["Hf", 0.8753, 0.6492, 0.6194], ["O", 0.0807, 0.4979, 0.9261], ["O", 0.6471, 0.9594, 0.6986], ["Ta", 0.3825, 0.5521, 0.6742], ["Hf", 0.708, 0.5705, 0.133], ["O", 0.9863, 0.8069, 0.6051], ["O", 0.0392, 0.1314, 0.8989], ["O", 0.5812, 0.0658, 0.0001], ["Hf", 0.3655, 0.3951, 0.0331], ["Hf", 0.812, 0.9153, 0.6324], ["O", 0.9488, 0.573, 0.7671], ["Hf", 0.5469, 0.0403, 0.5563], ["O", 0.8552, 0.5749, 0.0141], ["O", 0.7944, 0.6244, 0.3049], ["Hf", 0.5745, 0.3574, 0.3006], ["O", 0.421, 0.5893, 0.5169], ["O", 0.4253, 0.3141, 0.3909], ["O", 0.9019, 0.9991, 0.782], ["O", 0.7229, 0.7595, 0.1411], ["Ta", 0.9141, 0.4472, 0.8955], ["Hf", 0.1215, 0.6457, 0.8437], ["O", 0.1739, 0.9313, 0.8185], ["O", 0.9718, 0.3156, 0.8079], ["O", 0.2418, 0.6367, 0.7098], ["O", 0.9967, 0.7871, 0.3572], ["O", 0.1001, 0.9104, 0.0883], ["Ta", 0.8676, 0.2575, 0.1491], ["O", 0.7764, 0.41, 0.2103], ["O", 0.9973, 0.4443, 0.3054], ["O", 0.8056, 0.945, 0.2618], ["Ta", 0.3024, 0.9856, 0.7239], ["Hf", 0.4213, 0.5978, 0.3361], ["O", 0.6547, 0.8638, 0.9427], ["O", 0.4017, 0.4869, 0.8796], ["O", 0.1903, 0.7073, 0.4668], ["O", 0.2597, 0.156, 0.3067], ["O", 0.451, 0.0151, 0.4123], ["Hf", 0.585, 0.497, 0.8652], ["O", 0.7529, 0.4486, 0.7976], ["Hf", 0.8688, 0.0604, 0.3873], ["Hf", 0.0857, 0.5985, 0.3441], ["O", 0.438, 0.9056, 0.6494], ["Hf", 0.1582, 0.0363, 0.2134], ["O", 0.3538, 0.1239, 0.8245], ["Hf", 0.4256, 0.8915, 0.2912], ["O", 0.6185, 0.2307, 0.1893], ["O", 0.2222, 0.1167, 0.0513], ["O", 0.0584, 0.041, 0.3833], ["Ta", 0.1211, 0.2512, 0.0037], ["O", 0.5362, 0.4344, 0.6871], ["O", 0.5744, 0.4274, 0.0439], ["Ta", 0.6236, 0.2385, 0.0157], ["O", 0.3631, 0.7198, 0.2214], ["O", 0.9921, 0.7688, 0.887], ["O", 0.7085, 0.0016, 0.4763], ["O", 0.3402, 0.9436, 0.1309], ["O", 0.5658, 0.2113, 0.6151], ["O", 0.1088, 0.6549, 0.1786], ["O", 0.9674, 0.5754, 0.4862], ["Hf", 0.6952, 0.36, 0.6283], ["O", 0.0988, 0.1738, 0.6404], ["O", 0.9142, 0.0489, 0.564], ["Hf", 0.7208, 0.7913, 0.3355], ["O", 0.8555, 0.2209, 0.3203], ["O", 0.2421, 0.3164, 0.9132], ["O", 0.7736, 0.7753, 0.5116], ["Ta", 0.706, 0.9523, 0.0898], ["O", 0.4022, 0.4425, 0.2094], ["O", 0.8206, 0.2367, 0.6581], ["Ta", 0.9571, 0.1593, 0.7243], ["O", 0.2492, 0.5123, 0.3521]]}, "structure_after_r2scan": {"lattice_angstrom": [[11.037, -0.035, -0.085], [-0.035, 11.351, -0.002], [-0.085, -0.002, 10.851]], "sites_fractional": [["O", 0.1912, 0.9615, 0.5724], ["O", 0.3461, 0.124, 0.6064], ["Hf", 0.4159, 0.2659, 0.7202], ["O", 0.5698, 0.7711, 0.3319], ["Hf", 0.1916, 0.143, 0.4893], ["O", 0.1935, 0.3124, 0.4467], ["O", 0.1735, 0.8925, 0.317], ["O", 0.7836, 0.327, 0.9839], ["O", 0.5394, 0.9622, 0.138], ["O", 0.7661, 0.5088, 0.5641], ["O", 0.5136, 0.6526, 0.7583], ["O", 0.2234, 0.333, 0.1331], ["Hf", 0.8426, 0.4675, 0.3916], ["O", 0.9866, 0.3555, 0.06], ["O", 0.2228, 0.7056, 0.9923], ["Hf", 0.4022, 0.0455, 0.0112], ["Hf", 0.1919, 0.7776, 0.1514], ["O", 0.692, 0.346, 0.4339], ["Ta", 0.0862, 0.8585, 0.4753], ["O", 0.0212, 0.1613, 0.1379], ["Hf", 0.8064, 0.7422, 0.9459], ["O", 0.5453, 0.297, 0.8591], ["Hf", 0.023, 0.938, 0.9163], ["Hf", 0.5523, 0.8261, 0.7911], ["O", 0.4099, 0.9083, 0.8763], ["Ta", 0.2907, 0.3295, 0.3065], ["O", 0.8565, 0.9092, 0.0043], ["O", 0.6511, 0.6285, 0.9689], ["O", 0.3143, 0.397, 0.657], ["O", 0.5947, 0.5375, 0.2838], ["O", 0.4508, 0.22, 0.0621], ["O", 0.7644, 0.7587, 0.7613], ["O", 0.7941, 0.1246, 0.0499], ["Hf", 0.8637, 0.6484, 0.627], ["O", 0.0898, 0.4923, 0.9299], ["O", 0.6439, 0.9547, 0.6992], ["Ta", 0.3821, 0.5502, 0.6764], ["Hf", 0.7181, 0.5706, 0.1386], ["O", 0.974, 0.8078, 0.613], ["O", 0.0545, 0.1174, 0.8882], ["O", 0.5962, 0.0771, 0.9584], ["Hf", 0.3769, 0.3804, 0.0258], ["Hf", 0.8095, 0.9131, 0.63], ["O", 0.9505, 0.5685, 0.7716], ["Hf", 0.5457, 0.0384, 0.5583], ["O", 0.863, 0.5705, 0.0161], ["O", 0.8109, 0.6216, 0.3065], ["Hf", 0.5864, 0.3567, 0.281], ["O", 0.4221, 0.6006, 0.5167], ["O", 0.4454, 0.299, 0.3779], ["O", 0.8974, 0.9992, 0.782], ["O", 0.7455, 0.7533, 0.1387], ["Ta", 0.9165, 0.4466, 0.9002], ["Hf", 0.1233, 0.6435, 0.8564], ["O", 0.1745, 0.9162, 0.812], ["O", 0.9907, 0.3052, 0.8327], ["O", 0.2443, 0.6338, 0.7196], ["O", 0.9263, 0.8745, 0.383], ["O", 0.0838, 0.9145, 0.0895], ["Ta", 0.8692, 0.2571, 0.1462], ["O", 0.7823, 0.4112, 0.2126], ["O", 0.0016, 0.4266, 0.3274], ["O", 0.7621, 0.9649, 0.2422], ["Ta", 0.3062, 0.9818, 0.7295], ["Hf", 0.4304, 0.5971, 0.3343], ["O", 0.6469, 0.8561, 0.9451], ["O", 0.4013, 0.492, 0.8823], ["O", 0.1584, 0.7168, 0.4732], ["O", 0.2673, 0.1542, 0.3054], ["O", 0.4548, 0.0002, 0.4072], ["Hf", 0.5861, 0.4987, 0.8655], ["O", 0.7527, 0.4491, 0.7975], ["Hf", 0.8683, 0.0529, 0.3851], ["Hf", 0.1002, 0.5685, 0.3689], ["O", 0.4329, 0.9014, 0.6464], ["Hf", 0.1534, 0.0453, 0.2056], ["O", 0.3635, 0.1147, 0.8287], ["Hf", 0.447, 0.8888, 0.2738], ["O", 0.6558, 0.2272, 0.1803], ["O", 0.228, 0.118, 0.0433], ["O", 0.0573, 0.0715, 0.3797], ["Ta", 0.1202, 0.2526, 0.9866], ["O", 0.5347, 0.4343, 0.6828], ["O", 0.5799, 0.4203, 0.0495], ["Ta", 0.6335, 0.2379, 0.0039], ["O", 0.3502, 0.7284, 0.2466], ["O", 0.9886, 0.7626, 0.8932], ["O", 0.7092, 0.0018, 0.4802], ["O", 0.3149, 0.9415, 0.1435], ["O", 0.5633, 0.2079, 0.6198], ["O", 0.0811, 0.6644, 0.2236], ["O", 0.9653, 0.5814, 0.4933], ["Hf", 0.6906, 0.3569, 0.6267], ["O", 0.0967, 0.1845, 0.6395], ["O", 0.9137, 0.0536, 0.5677], ["Hf", 0.7552, 0.7905, 0.3317], ["O", 0.8614, 0.2112, 0.3133], ["O", 0.2551, 0.3052, 0.8993], ["O", 0.7581, 0.7653, 0.5205], ["Ta", 0.7079, 0.9717, 0.0697], ["O", 0.4104, 0.4398, 0.2059], ["O", 0.8213, 0.2436, 0.674], ["Ta", 0.9575, 0.1568, 0.7265], ["O", 0.268, 0.504, 0.3549]]}, "run_times": ["r²SCAN and HSE06 on the channel's crystal in our DFT code (8 atoms): 8 s on 16 vCPUs (Intel Xeon).", "melt, quench and vibrations of the glass with PET-MAD, 6 runs (104 atoms): 1,465 to 3,469 s each on 4 vCPUs (AMD EPYC, Intel Xeon).", "r²SCAN relaxation of the glass in our DFT code, 6 runs (104 atoms): 164 to 480 s each on 16 vCPUs (AMD EPYC).", "levels of the glass in our DFT code, once with HSE06 and twice with dielectric-dependent PBE0, 6 runs (104 atoms): 425 to 805 s each on 16 vCPUs (AMD EPYC, Intel Xeon).", "melt and quench of the insulator on the channel with PET-MAD, 10 runs (265 atoms): 1,236 to 1,902 s each on 16 vCPUs (AMD EPYC).", "r²SCAN relaxation of the stack in our DFT code, 10 runs (361 atoms): 181 to 518 s each on 16 vCPUs (AMD EPYC)."]}